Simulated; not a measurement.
{"formula": "NbCr4Sn", "space_group": "F-43m", "property": "relaxed structure and formation energy", "method": {"name": "r²SCAN", "program": "dft", "known_error": "On alloys and other crystals with few anions or none in our tests, it missed measured formation enthalpies by 0.05 eV per atom and volumes by 1.5% on average. Its competing phases and elements may have used any of our builds. Put on one zero, their energies agreed within 0.13 meV per atom in nine of ten, but about one magnetic run in fifty ended in another state."}, "notes": ["A learned potential took the relaxation's first steps, and DFT finished it. No distortion of lower symmetry was looked for, except any that an order of spins or orbitals brings, so the crystal may be unstable against one.", "The values with spin–orbit coupling rest on a further run, with no atom moved. All the others leave it out.", "The hull is built from a list of measured and predicted phases of these elements, in the same method. Most of those were relaxed by a learned potential and then loosely by DFT, which in a few left the potential's cell as it was.", "In our tests the cohesive energies of 22 transition metals missed by 0.4 eV per atom on average, and a compound carries its elements' errors in proportion.", "The states at the Fermi level are averaged over about 0.1 eV.", "Our list of phases has no other structure of this formula, so none was compared.", "r²SCAN puts the magnetic metals Cr, Fe and Co too low in energy beside many of their compounds, so one that has been made can seem unstable, most of all where that element is among its competing phases. In our tests, the formation energies of CoSb, Co₂P, Zr₂Co, HfCo₂, FeGe, FeSi and Cr₃Si lay about 0.1 to 0.2 eV per atom above measured ones, but those of Pt's alloys with Cr or Fe (CrPt₃, FePt, FePt₃ and Fe₃Pt) lay about as far below. r²SCAN puts grey tin, the reference for Sn, about 0.1 eV per atom too far below white tin, the metal (against the real difference in Mehl et al., arXiv:2010.07168). So a metal's formation energy can be about 0.1 eV too high for each Sn atom, as our fit to measured intermetallics also finds, with a wide scatter. That changes its energy above the hull only where elemental Sn is a competing phase."], "structure": {"cell": {"a": 6.921}, "sites": [["Nb", "4a", 0, 0, 0], ["Cr", "16e", 0.6251, 0.6251, 0.6251], ["Sn", "4c", 0.25, 0.25, 0.25]], "relaxed_in": "r²SCAN", "before_relaxation": {"source": "a calculated one from the Alexandria database", "space_group": "F-43m", "cell": {"a": 6.968}, "sites": [["Nb", "4a", 0, 0, 0], ["Cr", "16e", 0.6249, 0.6249, 0.6249], ["Sn", "4c", 0.25, 0.25, 0.25]]}}, "values": {"formation_energy_eV_per_atom": 0.216, "energy_above_hull_meV_per_atom": 272, "cohesive_energy_eV_per_atom": 3.72, "band_gap_eV": 0.0, "states_at_fermi_level_per_eV_per_atom": 0.55, "unenhanced_sommerfeld_coefficient_mJ_per_K2_per_mol_of_atoms": 1.29, "density_g_per_cm3": 8.41, "volume_Å3_per_atom": 13.82, "magnetic_order": "none", "formation_energy_with_spin_orbit_eV_per_atom": 0.215, "band_gap_with_spin_orbit_eV": 0.0, "states_at_fermi_level_with_spin_orbit_per_eV_per_atom": 0.55, "dimensions_of_bonding": 3, "is_polar": false, "nearest_neighbours_Å": {"Cr–Cr": 2.45, "Cr–Sn": 2.87, "Nb–Cr": 2.87}, "neighbours": {"Nb": "12 Cr at 2.87 Å and 4 Sn at 3.00 Å", "Cr": "6 Cr at 2.45 Å, 3 Nb at 2.87 Å and 3 Sn at 2.87 Å [icosahedron]", "Sn": "12 Cr at 2.87 Å and 4 Nb at 3.00 Å"}, "lowest_mixture_of_other_formulas": [{"formula": "Cr", "share_of_atoms": 0.667}, {"formula": "Nb6Sn5", "space_group": "Immm", "share_of_atoms": 0.262, "formation_energy_eV_per_atom": -0.183, "structure_is_from": "the Materials Project"}, {"formula": "NbSn2", "space_group": "Fddd", "share_of_atoms": 0.071, "formation_energy_eV_per_atom": -0.114, "structure_is_from": "the Materials Project"}], "energy_above_that_mixture_meV_per_atom": 272}, "notes_on_the_results": {"notes": ["The formation energy is relative to bcc Nb, antiferromagnetic bcc Cr and grey Sn.", "No lower state came from starting with parallel or opposed spins."]}, "run_times": {"relaxation_and_ground_state": ["The learned potential PET-OMat, first guess at the structure, which DFT may not use (6 atoms): 11 s on 4 vCPUs (AMD EPYC).", "r²SCAN single point, 15 runs: from 6 s (6 atoms, 8×8×8 k-mesh, spin-polarised, light settings) to 82 s (12 atoms, 256 k-points, spin-polarised, light settings) on 4 vCPUs, summing to 7.5 min.", "r²SCAN single point (12 atoms, 256 k-points, spin-polarised, light settings): 13 s on 16 vCPUs (AMD EPYC).", "r²SCAN relaxation (6 atoms, 432 k-points, 5 steps): 10 s on 4 vCPUs (AMD EPYC).", "r²SCAN relaxation, 2 runs (12 atoms, 192 k-points, spin-polarised): 53 s (13 steps) and 90 s (10 steps) on 16 vCPUs.", "r²SCAN single point with band energies (6 atoms, 8×8×8 k-mesh, bands at 108 k-points): 8 s on 4 vCPUs (AMD EPYC).", "r²SCAN single point with density of states (6 atoms, 6×6×6 k-mesh, 12×12×12 k-mesh for the density of states): 6 s on 4 vCPUs (AMD EPYC).", "r²SCAN+SOC single point with density of states (6 atoms, 6×6×6 k-mesh, 12×12×12 k-mesh for the density of states): 7 s on 16 vCPUs (AMD EPYC).", "Together these used 76 vCPU-minutes."]}}